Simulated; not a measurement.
{"formula": "RbCuF5", "space_group": "P4/mmm", "property": "electric field gradients and quadrupole couplings", "method": {"name": "r²SCAN", "program": "dft", "known_error": "In our tests on 74 crystals, none a known magnet or with a U, 83 quadrupole couplings lay typically 10% from the measured ones, but small ones can be far off, and in four salts with nearly degenerate d orbitals Fe's Mössbauer splittings were mostly 1.6 to 3 times too large."}, "notes": ["The gradients are for atoms at rest. Vzz is the tensor's principal value of largest size. A coupling is the size of eQVzz/h, for the isotope's tabulated quadrupole moment Q (Stone, IAEA, INDC(NDS)-0833, 2021). A site's number counts its element's sites in the structure's order.", "The gradients are those of the magnetic state, whose order, uneven filling of the orbitals or slight distortion can give a site a gradient or an asymmetry that the structure's symmetry forbids. Where it makes a site's atoms differ, the largest is given. An NQR line leaves out the hyperfine field of that order, which would split it.", "The remaining notes are on the crystal's structure and ground state.", "r²SCAN can choose the wrong magnetic order, or give one to a crystal that really has none."], "caution": "The crystal's structure or ground state is in some doubt; see the notes after the results.", "structure": {"cell": {"a": 5.45, "c": 3.869}, "sites": [["Rb", "1a", 0, 0, 0], ["Cu", "1d", 0.5, 0.5, 0.5], ["F", "1c", 0.5, 0.5, 0], ["F", "4k", 0.2718, 0.2718, 0.5]], "relaxed_in": "r²SCAN", "starting_structure": "a calculated one from the Alexandria database"}, "values": {"sites": {"Rb": {"Vzz_1e21_V_per_m2": 0.8, "asymmetry": 0.0, "isotope": "87Rb", "quadrupole_coupling_size_MHz": 2.57, "highest_NQR_line_MHz": 1.29}, "Cu": {"Vzz_1e21_V_per_m2": -6.27, "asymmetry": 0.0, "Vzz_axis": "along c (towards a neighbouring F)", "isotope": "63Cu", "quadrupole_coupling_size_MHz": 33.3, "highest_NQR_line_MHz": 16.7}, "F1": {"Vzz_1e21_V_per_m2": 28.7, "asymmetry": 0.0}, "F2": {"Vzz_1e21_V_per_m2": 26.7, "asymmetry": 0.08}}}, "ground_state": {"method": "r²SCAN", "program": "dft", "energy_above_hull_meV_per_atom": 21, "magnetic_order": "antiferromagnetic"}, "notes_on_the_results": {"notes": ["By Löwdin's projections, Cu's d orbitals hold 8.70 electrons, and dxy + dx²−y² − (dxz + dyz)/2 − dz² is −0.30, with z along the axis of Vzz. These counts move charge from anions to cations, so they compare only between sites with like neighbours, and to about 0.03 electron. A positive imbalance makes Vzz more positive, but uneven p orbitals, which aren't counted, often outweigh it.", "The remaining notes are on the crystal's structure and ground state.", "Without a U, the gap in r²SCAN of a compound with moments on an open d shell can be several times too narrow."]}, "run_times": {"this_property": ["r²SCAN single point with electric field gradients (14 atoms, 192 k-points, spin-polarised): 22 s on 4 vCPUs (Intel Xeon).", "r²SCAN single point (14 atoms, 192 k-points, spin-polarised): 19 s on 4 vCPUs (Intel Xeon).", "Together these used 2.7 vCPU-minutes."]}}